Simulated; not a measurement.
{"formula": "NbCr2", "space_group": "Fd-3m", "property": "the elastic constants, and the bulk, shear and Young's moduli, in a hybrid", "method": {"name": "small strains in a hybrid, starting from the crystal as relaxed in B3LYP", "program": "dft", "run_in": "B3LYP", "as_run": ["The DFT code strained the relaxed crystal in B3LYP. Its stresses are corrected for a coarse k-mesh by runs of r²SCAN. r²SCAN has next to no gap there, so that correction is rough. With unscreened exchange a metal's shear constants may be further off."], "by_quantity": ["elastic constant C₁₁, elastic constant C₁₂, elastic constant C₁₃, elastic constant C₃₃, elastic constant C₄₄, elastic constant C₆₆: B3LYP; from a calculation that gave no moduli"], "in_general": "The crystal is strained slightly along each independent direction, in the hybrid that relaxed it and its own magnetic order. Each cell's atoms are relaxed on a coarse k-mesh, and r²SCAN's change of stress on a fine one corrects for that, except in a magnetic or correlated insulator, or where a strain nearly closes r²SCAN's gap. The moduli are Hill's means at 0 K. The DFT code relaxes the crystal and each strained cell's atoms, and gives the stresses. Our own scripts combine them and fit the constants."}, "caution": "Some of these results are doubtful; see the notes after them.", "structure": {"origin_choice": 2, "cell": {"a": 6.936}, "sites": [["Nb", "8a", 0.125, 0.125, 0.125], ["Cr", "16d", 0.5, 0.5, 0.5]], "relaxed_in": "B3LYP", "starting_structure": "a measured one from the Crystallography Open Database"}, "values": {"bulk_modulus_in_GPa": null, "shear_modulus_in_GPa": null, "Young's_modulus_in_GPa": null}, "notes_on_the_results": {"notes": ["The DFT code strained the relaxed crystal in B3LYP. Its stresses are corrected for a coarse k-mesh by runs of r²SCAN. r²SCAN has next to no gap there, so that correction is rough. With unscreened exchange a metal's shear constants may be further off.", "Elastic constants in GPa (atoms relaxed under strains of about 2%): C₁₁ = 212, C₁₂ = 257, C₄₄ = 42.2.", "The crystal is mechanically unstable, and has no moduli: a strain in the proportions ε₁ = ε₂ = −0.5, ε₃ = 1 lowers its energy.", "With 216 k-points on the coarse mesh in place of 125, it isn't clearly stable either."], "on_the_method": {"caveats": ["The crystal is mechanically unstable, and has no moduli: a strain in the proportions ε₁ = ε₂ = −0.5, ε₃ = 1 lowers its energy.", "With 216 k-points on the coarse mesh in place of 125, it isn't clearly stable either."]}}, "run_times": {"this_calculation": ["r²SCAN relaxation in a fixed cell for the elastic constants, 3 runs (6 atoms, 14×14×14 k-mesh): from 3 s (1 step) to 51 s (3 steps) on 16 vCPUs, summing to 83 s.", "B3LYP relaxation in a fixed cell for the elastic constants, 2 runs (6 atoms, 5×5×5 k-mesh, 4 steps): 46 to 47 s each on 16 vCPUs (AMD EPYC).", "r²SCAN single point for the elastic constants, 4 runs (6 atoms): from 2 s (5×5×5 k-mesh) to 8 s (6×6×6 k-mesh) on 4 vCPUs, summing to 20 s.", "r²SCAN single point for the elastic constants, 2 runs (6 atoms, 14×14×14 k-mesh): 7 to 12 s each on 16 vCPUs.", "B3LYP single point for the elastic constants, 2 runs (6 atoms, 6×6×6 k-mesh): 48 to 49 s each on 16 vCPUs (Intel Xeon).", "Together these used 79 vCPU-minutes."]}}